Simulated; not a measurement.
{"formula": "Y6Bi2TeSe3", "space_group": "C2/m", "property": "band gap", "method": {"name": "HSE06, without phonons or spin–orbit coupling, but for the values that name the coupling", "program": "dft", "known_error": "In our tests HSE06 closed several narrow gaps, of up to 0.3 eV, and an optical one of 0.75 eV. A zero can also be false where the real crystal has a lower symmetry."}, "notes": ["The calculation keeps the crystal's symmetry, so it could miss a gap that needs orbitals or charges to order, or atoms to pair."], "values": {"band_gap_eV": 0.0, "band_gap_with_spin_orbit_eV": 0.0}, "structure": {"cell": {"a": 18.503, "b": 4.229, "c": 8.489, "beta": 103.78}, "sites": [["Y", "4i", 0.1619, 0, 0.5956], ["Y", "4i", 0.173, 0, 0.0723], ["Y", "4i", 0.495, 0, 0.268], ["Bi", "4i", 0.334, 0, 0.6677], ["Te", "2a", 0, 0, 0], ["Se", "2c", 0, 0, 0.5], ["Se", "4i", 0.334, 0, 0.1658]], "relaxed_in": "r²SCAN+rVV10", "starting_structure": "a calculated one from the Alexandria database"}, "ground_state": {"method": "r²SCAN+rVV10", "program": "dft", "energy_above_hull_meV_per_atom": 32, "band_gap_eV": 0.0, "band_gap_with_spin_orbit_eV": 0.0, "magnetic_order": "none"}, "notes_on_the_results": {"notes": ["When HSE06 is made self-consistent with spin–orbit coupling, there is still no gap."]}, "run_times": {"this_property": ["HSE06 single point with band energies (12 atoms, 80 k-points, bands at 12 k-points): 41 s on 32 vCPUs (AMD EPYC).", "r²SCAN+SOC single point with band energies (12 atoms, 96 k-points, with a search for the band edges over many further k-points): 57 s on 16 vCPUs (AMD EPYC).", "HSE06+SOC single point with band energies (12 atoms, 80 k-points, bands at 4 k-points): 8.5 min on 16 vCPUs (AMD EPYC).", "r²SCAN single point (12 atoms, 36 k-points): 12 s on 4 vCPUs (AMD EPYC).", "r²SCAN single point (12 atoms, 288 k-points): 13 s on 16 vCPUs (AMD EPYC).", "r²SCAN single point with band energies (12 atoms, 135 k-points, bands at 225 k-points): 16 s on 16 vCPUs (AMD EPYC).", "Together these used 3.0 vCPU-hours."]}}